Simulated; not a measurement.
{"formula": "RbNdSnBr6", "space_group": "P312", "property": "orbital make-up of the electronic states", "method": {"name": "r²SCAN+rVV10, with Löwdin's projections of the states", "program": "our DFT code", "known_error": "In our tests on 61 crystals, our DFT code and VASP agreed within 0.05 eV on a centre and 1 point on a share nine times in ten, but another choice of orbitals often changes a share by 10 to 60% of itself, and typically moves a centre by 0.1 eV, or by 0.3 for an early metal's d and 0.7 for a metal's p."}, "notes": ["Our DFT code projects the states on free atoms' orbitals, made orthogonal by Löwdin's method, and our own script averages over energy, so counts and shares are approximate.", "A shell's centre is the mean energy of the middle 80% of its filled states, over all its element's atoms, and its marks are the means around their 10% and 90% points. Its count includes its share of the bonds, so a formally empty shell has one too.", "Energies are from the valence-band top, and states are counted down to −17 eV. A shell may have gaps between its marks, so its centre is a mean and needn't be a level. Weight in a distant band can pull a mark far out, and the centre too.", "The shares of the highest filled and the lowest empty state are means over any states that are degenerate with them. Those within 0.3 eV can differ, since a flatter band nearby can outweigh that state.", "The rest of the states lies in shells that aren't named, such as most elements' outer s, or in no orbital, as between the atoms. Most metals' empty p shells aren't projected on, so their neighbours' counts and shares take in part of that weight.", "The d shell of Nd is wide enough to take in part of the neighbours' states, so its weight in the filled states can be too high.", "These states are calculated without spin–orbit coupling, which would split Br 4p, Rb 4p and Sn 5p.", "The remaining notes are on the crystal's structure and ground state.", "Nd is calculated as trivalent, with its 4f electrons held in the core, so their moment and levels are left out. Its PAW file is pslibrary's, regenerated with an added f projector that was set by agreement with VASP.", "The gap in r²SCAN+rVV10 is usually too narrow, but the 4f levels that are left out, above all Pr's and Tb's, can really lie inside a wide gap, and make the real one narrower still.", "With spin–orbit coupling a gap in r²SCAN+rVV10 is usually too narrow, so it needn't be nearer the real one than the gap without.", "The ground state's values with spin–orbit coupling are our DFT code's without it, plus the changes that VASP finds in r²SCAN, since our DFT code can't add it with our PAW files that hold 4f electrons in the core."], "caution": "The crystal's structure or ground state is in some doubt; see the notes after the results.", "values": {"filled_shells": {"Rb 4p": {"electrons_per_atom": 6.0, "centre_eV": -9.86, "lower_mark_eV": -9.9, "upper_mark_eV": -9.8}, "Nd 5d": {"electrons_per_atom": 1.7, "centre_eV": null, "lower_mark_eV": null, "upper_mark_eV": -1.4}, "Sn 5s": {"electrons_per_atom": 2.0, "centre_eV": -4.65, "lower_mark_eV": -6.8, "upper_mark_eV": -0.1}, "Sn 5p": {"electrons_per_atom": 1.4, "centre_eV": null, "lower_mark_eV": null, "upper_mark_eV": -2.4}, "Br 4p": {"electrons_per_atom": 5.4, "centre_eV": -2.06, "lower_mark_eV": -3.1, "upper_mark_eV": -1.2}}, "shares_within_0.3_eV_of_the_valence_band_top_percent": {"Br 4p": 65, "Sn 5s": 29, "Nd 5d": 4, "the rest": 2}, "shares_within_0.3_eV_of_the_conduction_band_bottom_percent": {"Nd 5d": 70, "Sn 5p": 17, "Br 4p": 7, "the rest": 6}, "shares_of_the_highest_filled_state_percent": {"Br 4p": 66, "Sn 5s": 29, "Nd 5d": 4, "the rest": 1}, "shares_of_the_lowest_empty_state_percent": {"Nd 5d": 47, "Sn 5p": 39, "Br 4p": 6, "the rest": 8}}, "structure": {"cell": {"a": 7.636, "c": 6.969}, "sites": [["Rb", "1a", 0, 0, 0], ["Nd", "1d", "1/3", "2/3", 0.5], ["Sn", "1f", "2/3", "1/3", 0.5], ["Br", "6l", 0.0071, 0.3774, 0.2598]], "relaxed_in": "r²SCAN+rVV10", "starting_structure": "a calculated one from the Alexandria database"}, "ground_state": {"method": "r²SCAN+rVV10", "program": "our DFT code", "energy_above_hull_meV_per_atom": 64, "magnetic_order_without_4f_moments": "none"}, "notes_on_the_results": {"notes": ["Part of Nd 5d lies far down, among the s bands, which pull its lower mark down to −12.8 eV, and can pull its centre too, which comes out at −3.40 eV, so neither is given as a value.", "Part of Sn 5p lies far down, among the s bands, which pull its lower mark down to −14.0 eV, and can pull its centre too, which comes out at −4.09 eV, so neither is given as a value.", "The highest energy at which Rb 4p holds most of the states is −9.83 eV, and the next band begins 3.55 eV above that.", "The remaining notes are on the crystal's structure and ground state.", "The ground state's band edges weren't searched for again with spin–orbit coupling, so its gap with that may be too wide."]}, "run_times": {"this_property": ["Our DFT code, r²SCAN+rVV10 single point with density of states (9 atoms, 4×4×4 k-mesh, 648-point k-mesh for the density of states): 40 s on 16 vCPUs (Intel Xeon)."]}}